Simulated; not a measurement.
{"formula": "NdTaO4", "space_group": "C2/c", "property": "lattice thermal conductivity", "of": {"temperature_K": 600}, "method": {"name": "the phonons' Boltzmann equation with three-phonon, four-phonon and isotope scattering, and wave-like tunnelling between branches, on forces from r²SCAN", "program": "Our DFT code, phono3py 4.13 and FourPhonon 1.3, with our own scripts for the force constants", "known_error": "In our test of r²SCAN near 300 K on 7 crystals with such strongly damped phonons, it was typically a factor of 1.4 from the measured value, and mostly too low."}, "notes": ["The conductivity is a mean over directions, for the perfect lattice as it is at 0 K, whether or not that survives to this temperature.", "The force constants were fitted to the forces in 118 randomly displaced supercells, with Born charges found by perturbation theory in our DFT code with r²SCAN.", "The strongest bonds set the cubic forces' share, which says little of a loosely held atom.", "The carriers' medians are weighted by the heat that each mode carries, and that of the free path needn't be the product of the other two. These medians follow whichever modes still carry the heat, so more scattering can raise them.", "Branches are counted from the lowest at each wavevector.", "The phonons' mesh has 770 wavevectors, and a listed mode's share of the heat is that of all its equivalent wavevectors together. The modes nearest Γ also stand for the longer waves that the mesh misses, so their shares, and those of the lowest frequencies, depend on the mesh.", "Tunnelling between branches is in the conductivity, and is left out of the shares of the heat and of the medians.", "The 4f levels of Nd, which scatter phonons and hold heat in a real crystal, are left out.", "Wavevectors q are in the reciprocal axes of the conventional cell. After ≡ comes the shortest equivalent one.", "Our tests of these vibrations against measurement had no crystal with a partly filled 4f shell in the core.", "The values leave out spin–orbit coupling.", "The remaining notes are on the crystal's structure and ground state.", "Nd is calculated as trivalent, with its 4f electrons held in the core, so their moment and levels are left out. Its PAW file is pslibrary's, regenerated with an added f projector that was set by agreement with VASP.", "The gap in r²SCAN is usually too narrow, but the 4f levels that are left out, above all Pr's and Tb's, can really lie inside a wide gap, and make the real one narrower still.", "The ground state's values with spin–orbit coupling are our DFT code's without it, plus the changes that VASP finds in r²SCAN, since our DFT code can't add it with our PAW files that hold 4f electrons in the core."], "caution": "Some of these results are doubtful; see the notes after them.", "structure": {"cell": {"a": 7.175, "b": 11.302, "c": 5.135, "beta": 130.03}, "sites": [["Nd", "4e", 0, 0.1316, 0.25], ["Ta", "4e", 0, 0.5995, 0.25], ["O", "8f", 0.15, 0.294, 0.6602], ["O", "8f", 0.2356, 0.4684, 0.1993]], "relaxed_in": "r²SCAN", "starting_structure": "a measured one from the Crystallography Open Database"}, "values": {"conductivity_W_per_m_K": 2.5, "conductivity_by_axis_W_per_m_K": {"a": 2.6, "b": 2.0, "c": 2.8}, "principal_conductivities_W_per_m_K": [2.0, 2.5, 2.8], "isotopically_pure_conductivity_W_per_m_K": 2.5, "conductivity_in_100_nm_grains_W_per_m_K": 2.1, "conductivity_by_axis_within_one_100_nm_grain_W_per_m_K": {"a": 2.4, "b": 1.8, "c": 2.5}, "frequency_below_which_heat_is_carried_in_100_nm_grains_cm-1": {"50%": 84, "90%": 427}, "percent_of_heat_by_the_lowest_three_branches_in_100_nm_grains": 56, "lattice_thermal_diffusivity_mm2_per_s": 0.85, "isochoric_heat_capacity_MJ_per_m3_K": 2.89, "heat_carriers": {"median_free_path_nm": 6.0, "median_speed_km_per_s": 2.6, "median_lifetime_ps": 2.4, "percent_of_heat_capacity_that_carries_half_the_heat": 1.3}, "frequency_below_which_heat_is_carried_cm-1": {"50%": 70, "90%": 389}, "percent_of_heat_by_frequency_cm-1": {"0 to 100": 63, "100 to 200": 19, "200 to 300": 4, "300 to 400": 5, "400 to 500": 3, "500 to 600": 1, "over 600": 5}, "percent_of_heat_by_branch": {"1": 16, "2": 24, "3": 23, "4": 2, "5": 3, "6": 4, "7 to 36": 29}, "modes_that_carry_the_most_heat": [{"branch": 3, "at": "q = (0, 0, 1/11)", "equivalent_wavevectors": 2, "frequency_cm-1": 45, "speed_km_per_s": 5.7, "lifetime_ps": 16, "percent_of_heat": 3.8}, {"branch": 3, "at": "q = (0, 1/5, 0)", "equivalent_wavevectors": 2, "frequency_cm-1": 30, "speed_km_per_s": 5.0, "lifetime_ps": 20, "percent_of_heat": 2.7}, {"branch": 3, "at": "q = (1/7, 0, 0)", "equivalent_wavevectors": 2, "frequency_cm-1": 50, "speed_km_per_s": 5.6, "lifetime_ps": 12, "percent_of_heat": 2.5}, {"branch": 2, "at": "q = (1/7, 0, −1/11)", "equivalent_wavevectors": 2, "frequency_cm-1": 24, "speed_km_per_s": 3.4, "lifetime_ps": 32, "percent_of_heat": 2.4}, {"branch": 3, "at": "q = (0, 1/5, 1/11)", "equivalent_wavevectors": 4, "frequency_cm-1": 53, "speed_km_per_s": 5.2, "lifetime_ps": 6.5, "percent_of_heat": 2.0}, {"branch": 3, "at": "q = (1/7, 1/5, 0)", "equivalent_wavevectors": 4, "frequency_cm-1": 56, "speed_km_per_s": 5.1, "lifetime_ps": 6.2, "percent_of_heat": 1.8}, {"branch": 1, "at": "q = (1/7, 1/5, −1/11)", "equivalent_wavevectors": 4, "frequency_cm-1": 26, "speed_km_per_s": 2.9, "lifetime_ps": 19, "percent_of_heat": 1.7}, {"branch": 2, "at": "q = (1/7, 1/5, −1/11)", "equivalent_wavevectors": 4, "frequency_cm-1": 30, "speed_km_per_s": 3.2, "lifetime_ps": 15, "percent_of_heat": 1.6}], "heat_capacity_weighted_anharmonic_linewidth_percent_of_frequency": 5.4, "cubic_forces_at_classical_thermal_displacements_percent_of_harmonic": 20, "four_phonon_percent_of_heat_carrying_phonons_scattering": 14, "tunnelling_percent_of_conductivity": 22}, "ground_state": {"method": "r²SCAN", "program": "our DFT code", "energy_above_hull_meV_per_atom": 0, "magnetic_order_without_4f_moments": "none"}, "notes_on_the_results": {"notes": ["The direction of the lowest principal value lies along b.", "The conductivity would be 13% higher without four-phonon scattering, and 1% lower in the relaxation-time approximation.", "Our own correction for the longest sound waves, which phono3py's mesh samples poorly, gives 10% of the conductivity.", "The grains' walls are taken to scatter every phonon. The conductivity in grains includes 0.55 W/(m K) of tunnelling, which was calculated again with the walls' scattering added to the modes' widths. The values by axis within one grain include tunnelling.", "Tunnelling isn't calculated again for the mean values without four-phonon scattering and with one isotope of each element, but is held at 0.55 W/(m K).", "By the fitted force constants, the lowest optical mode at Γ is 104 cm⁻¹, moving the atoms mostly along b, with 66% of its kinetic energy on Ta, 21% on Nd and 13% on O; and the lowest mode of the waves that double the cell, at the zone-boundary point q = (1, 0, 0) ≡ (0, 1, 0), is 63 cm⁻¹, moving the atoms mostly along a, with 51% of its kinetic energy on Ta and 41% on Nd. A mode can be low because its atoms are heavy, so these shares needn't show which atom is held most loosely.", "At 600 K its phonons are strongly damped. Heat then also shifts their frequencies, which is left out, and can change the value by a third or more.", "A separate calculation of its harmonic spectrum, by frozen waves, found no imaginary mode at its own wavevectors."]}, "run_times": {"this_property": ["Drawing of randomly displaced supercells: 2 s on 4 vCPUs (AMD EPYC).", "Our DFT code, r²SCAN single point, 96 runs: from 10 s (36 atoms, 4 k-points) to 41 s (60 atoms, 4 k-points) on 4 vCPUs, summing to 43 min.", "Our DFT code, r²SCAN single point, 26 runs: from 10 s to 21 s (both of those: 60 atoms, 6 k-points) on 16 vCPUs (AMD EPYC), summing to 5.7 min.", "Our DFT code, r²SCAN DFPT permittivity and Born charges with their ground state (12 atoms, 60 k-points, 96-point k-mesh for the field's response in a reduced basis, 672-point k-mesh for the sum of the electric susceptibility): 1.9 min on 16 vCPUs (AMD EPYC).", "phono3py and FourPhonon, phonon Boltzmann transport with three-phonon scattering and randomly sampled four-phonon processes, after a fit of force constants to given forces (12 atoms, 770 three-phonon q-points): 6.1 min on 16 vCPUs (Intel Xeon).", "Together these used 6.5 vCPU-hours."]}}